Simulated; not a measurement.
{"formula": "Tl3LaPu2Se6", "space_group": "C2/m", "property": "electric field gradients and quadrupole couplings", "method": {"name": "r²SCAN+rVV10", "program": "dft", "known_error": "In our tests on 74 crystals, none a known magnet or with a U, 83 quadrupole couplings lay typically 10% from the measured ones, but small ones can be far off, and in four salts with nearly degenerate d orbitals Fe's Mössbauer splittings were mostly 1.6 to 3 times too large."}, "notes": ["The gradients are for atoms at rest. Vzz is the tensor's principal value of largest size. A coupling is the size of eQVzz/h, for the isotope's tabulated quadrupole moment Q (Stone, IAEA, INDC(NDS)-0833, 2021). A site's number counts its element's sites in the structure's order.", "Spin–orbit coupling is left out, which can move the gradients at and beside Tl and Pu. In our tests it moved some heavy elements' by next to nothing, and Bi's in Bi₂Se₃ by over half.", "We haven't compared a gradient at Tl1 and Tl2 with measurement, so the known error doesn't cover it.", "The gradients are those of the magnetic state, whose order, uneven filling of the orbitals or slight distortion can give a site a gradient or an asymmetry that the structure's symmetry forbids. Where it makes a site's atoms differ, the largest is given. An NQR line leaves out the hyperfine field of that order, which would split it.", "The remaining notes are on the crystal's structure and ground state.", "A partly filled 5f shell has several states in r²SCAN, and a calculation can end in one that is up to 0.1 eV per atom above the lowest, with another gap and another ranking of the magnetic orders.", "r²SCAN puts the filled 5f levels of plutonium too high and the empty ones too low, so the real gap may be much wider than r²SCAN's.", "r²SCAN+rVV10 can choose the wrong magnetic order, or give one to a crystal that really has none."], "caution": "The crystal's structure or ground state is in some doubt; see the notes after the results.", "structure": {"cell": {"a": 7.482, "b": 12.864, "c": 7.993, "beta": 108.05}, "sites": [["Tl", "2a", 0, 0, 0], ["Tl", "4g", 0, 0.3348, 0], ["La", "2d", 0, 0.5, 0.5], ["Pu", "4h", 0, 0.1669, 0.5], ["Se", "4i", 0.2291, 0, 0.7089], ["Se", "8j", 0.2406, 0.3295, 0.7117]], "relaxed_in": "r²SCAN+rVV10", "starting_structure": "a calculated one from the Alexandria database"}, "values": {"sites": {"Tl1": {"Vzz_1e21_V_per_m2": -5.21, "asymmetry": 0.34}, "Tl2": {"Vzz_1e21_V_per_m2": -4.62, "asymmetry": 0.21}, "La": {"Vzz_1e21_V_per_m2": 4.53, "asymmetry": 0.17, "Vzz_axis": "at 58° to its shortest bond (to Se)", "isotope": "139La", "quadrupole_coupling_size_MHz": 22.6, "highest_NQR_line_MHz": 4.82}, "Pu": {"Vzz_1e21_V_per_m2": null}, "Se1": {"Vzz_1e21_V_per_m2": 3.43, "asymmetry": 0.52}, "Se2": {"Vzz_1e21_V_per_m2": 3.74, "asymmetry": 0.33}}}, "ground_state": {"method": "r²SCAN+rVV10", "program": "dft", "energy_above_hull_meV_per_atom": 0, "magnetic_order": "antiferromagnetic"}, "notes_on_the_results": {"notes": ["In 10²¹ V/m², Vzz comes out as +10.6 (asymmetry 0.47) at Pu. That isn't given as a value, since the f shell may be partly filled, and this calculation can't be relied on for which of its orbitals are filled.", "The remaining notes are on the crystal's structure and ground state.", "The ground state's moments on plutonium are the spins alone, without the orbital moments that spin–orbit coupling brings. The real moments on plutonium, and their order, may be quite different, or they may vanish.", "The ground state's band edges weren't searched for again with spin–orbit coupling, so its gap with that may be too wide."]}, "run_times": {"this_property": ["r²SCAN+rVV10 single point with electric field gradients (24 atoms, 72 k-points, spin-polarised): 3.1 min on 16 vCPUs (Intel Xeon)."]}}